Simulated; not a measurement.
{"formula": "C13H13Cl2NO", "space_group": "P2_1", "property": "effective masses", "method": {"name": "r²SCAN+rVV10 without spin–orbit coupling or phonons, as the bare bands' conductivity masses, averaged over each edge's carriers at 300 K", "program": "The DFT code and BoltzTraP2 26.3.1"}, "notes": ["A carrier's mass is the harmonic mean over directions.", "The distance to the next band is the least at one k-point, among the states within 0.1 eV of the edge.", "A density-of-states mass gives the effective density of states at 300 K, and can lie under the conductivity mass where a band isn't parabolic.", "Values are capped at 50 mₑ. A heavier mass is only rough, and the interpolation's noise can make it far too light.", "Coordinates of k are in the reciprocal axes of the conventional cell.", "The remaining notes are on the crystal's structure and ground state.", "In a crystal of molecules, the gap in r²SCAN+rVV10 was typically 35 to 45% narrower than by G₀W₀ in our tests."], "values": {"electron_mass_mₑ": 9.0, "electron_masses_by_direction_mₑ": {"along c": 4.7, "along b": 9.1, "normal to the bc plane": "over 50"}, "electron_density_of_states_mass_mₑ": 8.2, "effective_density_of_conduction_states_at_300_K_per_cm3": 5.9e+20, "conduction_bottom_at": "Γ", "distance_to_the_next_conduction_band_eV": 0.0, "hole_mass_mₑ": 13, "hole_masses_by_direction_mₑ": {"along b": 7.1, "at 2° from c": 14, "at 2° from the normal to the bc plane": "over 50"}, "hole_density_of_states_mass_mₑ": 7.7, "effective_density_of_valence_states_at_300_K_per_cm3": 5.4e+20, "valence_top_at": "zone-boundary point k = (0, 0, 0.5)", "distance_to_the_next_valence_band_eV": 0.01}, "structure": {"cell": {"a": 10.347, "b": 5.466, "c": 10.83, "beta": 105.37}, "sites": [["C", "2a", 0.0179, 0, 0.228], ["C", "2a", 0.0302, 0.3977, 0.3892], ["C", "2a", 0.0917, 0.793, 0.6728], ["C", "2a", 0.1006, 0.5946, 0.7548], ["C", "2a", 0.1424, 0.0968, 0.2922], ["C", "2a", 0.1482, 0.3021, 0.3708], ["C", "2a", 0.2812, 0.4217, 0.4298], ["C", "2a", 0.3019, 0.1158, 0.1679], ["C", "2a", 0.3528, 0.8896, 0.9913], ["C", "2a", 0.368, 0.3542, 0.2325], ["C", "2a", 0.3881, 0.306, 0.376], ["C", "2a", 0.3924, 0.9575, 0.1138], ["C", "2a", 0.475, 0.3841, 0.7999], ["H", "2a", 0.033, 0.5574, 0.4491], ["H", "2a", 0.1962, 0.5163, 0.8047], ["H", "2a", 0.2106, 0.1541, 0.0929], ["H", "2a", 0.2561, 0.9447, 0.9304], ["H", "2a", 0.2739, 0.618, 0.4098], ["H", "2a", 0.3076, 0.3993, 0.534], ["H", "2a", 0.3034, 0.5123, 0.2006], ["H", "2a", 0.4163, 0.7773, 0.9492], ["H", "2a", 0.4152, 0.5441, 0.7594], ["H", "2a", 0.4186, 0.2733, 0.8514], ["H", "2a", 0.4626, 0.3877, 0.2093], ["H", "2a", 0.489, 0.3459, 0.4346], ["H", "2a", 0.4885, 0.28, 0.7181], ["O", "2a", 0.3702, 0.0431, 0.3832], ["N", "2a", 0.2619, 0.9883, 0.2739], ["Cl", "2a", 0.0109, 0.7619, 0.1203], ["Cl", "2a", 0.2373, 0.9188, 0.6481]], "relaxed_in": "r²SCAN+rVV10", "starting_structure": "a measured one from the Crystallography Open Database"}, "ground_state": {"method": "r²SCAN+rVV10", "program": "dft", "energy_above_hull_meV_per_atom": 304, "magnetic_order": "none"}, "notes_on_the_results": {"notes": ["Electrons, whose edge lies at Γ: 4.74 mₑ along c, 9.08 along b and 72 normal to the bc plane, with a harmonic mean of 8.95. Their density-of-states mass, with all bands and valleys, is 8.22 mₑ. At the edge's own wavevector, the next band lies 0.25 eV higher. Among the states within 0.1 eV of the edge, that vertical distance falls to zero.", "Holes, whose edge lies at the zone-boundary point k = (0, 0, 0.5): 7.14 mₑ along b, 13.7 at 2° from c and 110 at 2° from the normal to the bc plane, with a harmonic mean of 13.5. Their density-of-states mass, with all bands and valleys, is 7.74 mₑ. At the edge's own wavevector, the next band lies 0.10 eV lower. Among the states within 0.1 eV of the edge, that vertical distance falls to about 0.01 eV."], "on_the_method": {"known_error": "We have no test on crystals of molecules or on bands as narrow as its electrons' and holes', whose masses depend strongly on the functional, and whose real carriers often hop as small polarons."}}, "run_times": {"this_property": ["r²SCAN+rVV10 single point with band energies, 5 runs (60 atoms, 24 k-points): from 26 s (bands at 33 k-points) to 1.8 min (bands at 320 k-points) on 16 vCPUs, summing to 4.5 min.", "BoltzTraP2, band interpolation and Boltzmann transport (60 atoms, 6 bands, 308 irreducible k-points): 4 s on 4 vCPUs (AMD EPYC).", "Together these used 73 vCPU-minutes."]}}